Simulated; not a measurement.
{"material": "Si₀.₄₃₇₅Ge₀.₅Sn₀.₀₆₂₅/Ge on Si₀.₂₅Ge₀.₇₅(001)", "family": "junctions of silicon, germanium and tin", "design": {"substrate": "Si0.25Ge0.75", "face": "001", "first": "Si0.4375Ge0.5Sn0.0625", "second": "Ge"}, "junction": "Si₀.₄₃₇₅Ge₀.₅Sn₀.₀₆₂₅/Ge on Si₀.₂₅Ge₀.₇₅(001)", "substrate": "Si0.25Ge0.75", "face": "001", "method": "VASP. Each layer is strained to the substrate's lattice and relaxed in r²SCAN+rVV10. Its band edges are HSE06's, plus the shift that spin–orbit coupling gives the valence edge in r²SCAN. A superlattice of the two, relaxed in r²SCAN, lines them up. An alloy's conduction edge is the centre of its lowest unfolded valley. Its valence edge comes from the centre of its cell's three top levels, split again by the standard three-band formula, with its parents' calculated splitting under this strain and the cell's own strength of spin–orbit coupling.", "check_against_measurements": {"summary": "Against 19 measured junctions on (001), the barrier for holes missed by 0.10 eV on average, which passed narrowly. Most were measured by only one laboratory each, 17 have pure silicon as one side, and only three differ in tin, by up to 10%. The four barriers for electrons all join silicon to alloys with at most 35% germanium, so those in germanium-rich or tin alloys are unchecked, as are junctions of germanium with its tin alloys, the (110) face and the gaps.", "properties": {"barrier for holes": {"bar": "met", "least_change_taken_as_resolved": "0.2 eV"}, "barrier for electrons": {"bar": "missed, with only four measured junctions against the six needed, though those were 0.05 eV off on average", "least_change_taken_as_resolved": "0.2 eV"}}}, "limits": "The atoms are at rest and the interfaces abrupt. Each layer is taken as coherent and uniform, whether or not it could be grown so. This method's gaps are mostly too small, by up to about 0.3 eV in cubic III–V compounds, 0.5 in cubic II–VI ones and 0.9 in ZnO, so it can close a narrow gap that is really open. Against the centre of the top levels in cells of 256 atoms, in r²SCAN without spin–orbit coupling, an alloy's valence edge was mostly within 0.04 eV, but up to 0.12 too low in alloys of very unlike anions, whose highest, partly localised level lay up to 0.18 above it. The small cell also mixes the valleys, so the conduction edge can lie 0.3 eV above the cell's lowest level, and is then uncertain by about 0.1.", "definition": "A barrier is the step in energy that a carrier meets in passing from the first layer into the second, as the mean of the superlattice's two interfaces. For electrons it is the second layer's conduction edge less the first's, and for holes the first layer's valence edge less the second's.", "barriers_eV": {"HSE06": {"electrons": 0.127, "holes": -0.28}, "HSE06 with spin–orbit coupling": {"electrons": 0.127, "holes": -0.299}}, "alignment_as_calculated": "of type II, with electrons in the first layer and holes in the second, whose edges lie 0.58 eV apart, though its smaller barrier is near enough to zero for the method's error to change the type", "first_layer": {"material": "Si0.4375Ge0.5Sn0.0625", "cell": "one special quasirandom structure of 32 atoms", "unstrained_a_by_Vegards_law_A": 5.61, "mean_strain_in_plane_percent": -0.25, "strain_along_growth_axis_percent": -0.01, "mean_tensile_stress_in_plane_GPa": -0.2, "mean_bond_lengths_A": {"Ge–Ge": 2.45, "Ge–Sn": 2.562, "Si–Ge": 2.4, "Si–Si": 2.377, "Si–Sn": 2.533}, "band_gap_eV": {"HSE06": 0.953, "HSE06 with spin–orbit coupling": 0.875}, "HSE06_valleys_above_conduction_edge_eV": {"Δ": [0.03, 0.03, 0.0], "X": [0.14, 0.11, 0.07], "L": [0.31, 0.29, 0.28, 0.31], "Γ": [1.05]}, "splitting_of_top_two_valence_bands_from_its_parents_under_this_strain_eV": 0.023, "small_cells_own_highest_level_above_the_valence_edge_eV": 0.012, "structure_before_relaxing": {"cell_A": [[7.914, 0.0, 0.0], [0.0, 7.914, 0.0], [0.0, 0.0, 11.246]], "symbols": ["Ge", "Ge", "Ge", "Sn", "Si", "Ge", "Si", "Si", "Si", "Si", "Ge", "Ge", "Ge", "Sn", "Si", "Ge", "Si", "Ge", "Ge", "Si", "Ge", "Ge", "Si", "Si", "Ge", "Si", "Ge", "Ge", "Si", "Si", "Si", "Ge"], "positions_A": [[0.0, 0.0, 0.703], [1.978, 0.0, 2.109], [1.978, 1.978, 3.514], [0.0, 1.978, 4.92], [0.0, 0.0, 6.326], [1.978, 0.0, 7.732], [1.978, 1.978, 9.138], [0.0, 1.978, 10.543], [0.0, 3.957, 0.703], [1.978, 3.957, 2.109], [1.978, 5.935, 3.514], [0.0, 5.935, 4.92], [0.0, 3.957, 6.326], [1.978, 3.957, 7.732], [1.978, 5.935, 9.138], [0.0, 5.935, 10.543], [3.957, 0.0, 0.703], [5.935, 0.0, 2.109], [5.935, 1.978, 3.514], [3.957, 1.978, 4.92], [3.957, 0.0, 6.326], [5.935, 0.0, 7.732], [5.935, 1.978, 9.138], [3.957, 1.978, 10.543], [3.957, 3.957, 0.703], [5.935, 3.957, 2.109], [5.935, 5.935, 3.514], [3.957, 5.935, 4.92], [3.957, 3.957, 6.326], [5.935, 3.957, 7.732], [5.935, 5.935, 9.138], [3.957, 5.935, 10.543]]}, "structure_after_relaxing": {"cell_A": [[7.914, 0.0, 0.0], [0.0, 7.914, 0.0], [0.0, 0.0, 11.219]], "symbols": ["Ge", "Ge", "Ge", "Sn", "Si", "Ge", "Si", "Si", "Si", "Si", "Ge", "Ge", "Ge", "Sn", "Si", "Ge", "Si", "Ge", "Ge", "Si", "Ge", "Ge", "Si", "Si", "Ge", "Si", "Ge", "Ge", "Si", "Si", "Si", "Ge"], "positions_A": [[-0.021, 0.03, 0.677], [2.026, -0.001, 2.05], [2.094, 2.015, 3.438], [-0.013, 1.95, 4.91], [0.001, -0.082, 6.414], [1.971, -0.009, 7.777], [1.974, 1.891, 9.242], [-0.019, 2.002, 10.521], [0.001, 3.926, 0.703], [1.969, 3.96, 2.05], [1.98, 5.905, 3.48], [-0.019, 5.974, 4.915], [-0.123, 4.046, 6.367], [2.026, 3.952, 7.76], [1.994, 6.013, 9.214], [-0.022, 5.908, 10.518], [3.976, 0.015, 0.653], [5.888, -0.003, 2.048], [5.832, 1.996, 3.404], [3.987, 2.004, 4.893], [3.962, 0.029, 6.304], [5.946, -0.008, 7.772], [5.931, 2.003, 9.144], [3.971, 1.948, 10.52], [3.956, 3.949, 0.679], [5.946, 3.96, 2.044], [5.937, 5.924, 3.449], [3.98, 5.908, 4.904], [4.074, 3.925, 6.255], [5.88, 3.959, 7.765], [5.908, 5.906, 9.117], [3.973, 5.972, 10.522]]}}, "second_layer": {"material": "Ge", "cell": "four atoms", "unstrained_a_by_Vegards_law_A": 5.65, "mean_strain_in_plane_percent": -0.96, "strain_along_growth_axis_percent": 0.76, "mean_tensile_stress_in_plane_GPa": -1.5, "mean_bond_lengths_A": {"Ge–Ge": 2.437}, "band_gap_eV": {"HSE06": 0.8, "HSE06 with spin–orbit coupling": 0.704}, "HSE06_valleys_above_conduction_edge_eV": {"L": [0.0, 0.0, 0.0, 0.0], "Δ": [0.13, 0.13, 0.3], "Γ": [0.17], "X": [0.34, 0.34, 0.48]}, "r2SCAN_splitting_of_top_two_valence_bands_eV": 0.078, "structure_before_relaxing": {"cell_A": [[3.957, 0.0, 0.0], [0.0, 3.957, 0.0], [0.0, 0.0, 5.701]], "symbols": ["Ge", "Ge", "Ge", "Ge"], "positions_A": [[0.0, 0.0, 0.713], [1.978, 0.0, 2.138], [1.978, 1.978, 3.563], [0.0, 1.978, 4.989]]}, "structure_after_relaxing": {"cell_A": [[3.957, 0.0, 0.0], [0.0, 3.957, 0.0], [0.0, 0.0, 5.693]], "symbols": ["Ge", "Ge", "Ge", "Ge"], "positions_A": [[0.0, -0.0, 0.712], [1.978, 0.0, 2.135], [1.978, 1.978, 3.558], [-0.0, 1.978, 4.981]]}}, "superlattice_before_relaxing": {"cell_A": [[7.914, 0.0, 0.0], [0.0, 7.914, 0.0], [0.0, 0.0, 33.907]], "symbols": ["Ge", "Ge", "Ge", "Sn", "Si", "Ge", "Si", "Si", "Si", "Si", "Ge", "Ge", "Ge", "Sn", "Si", "Ge", "Si", "Ge", "Ge", "Si", "Ge", "Ge", "Si", "Si", "Ge", "Si", "Ge", "Ge", "Si", "Si", "Si", "Ge", "Ge", "Ge", "Ge", "Sn", "Si", "Si", "Ge", "Ge", "Si", "Ge", "Ge", "Si", "Ge", "Si", "Ge", "Ge", "Ge", "Ge", "Ge", "Ge", "Ge", "Ge", "Ge", "Ge", "Ge", "Ge", "Ge", "Ge", "Ge", "Ge", "Ge", "Ge", "Ge", "Ge", "Ge", "Ge", "Ge", "Ge", "Ge", "Ge", "Ge", "Ge", "Ge", "Ge", "Ge", "Ge", "Ge", "Ge", "Ge", "Ge", "Ge", "Ge", "Ge", "Ge", "Ge", "Ge", "Ge", "Ge", "Ge", "Ge", "Ge", "Ge", "Ge", "Ge"], "positions_A": [[7.893, 0.03, 0.677], [2.026, 7.913, 2.05], [2.094, 2.015, 3.438], [7.901, 1.95, 4.91], [0.001, 7.832, 6.414], [1.971, 7.905, 7.777], [1.974, 1.891, 9.242], [7.895, 2.002, 10.521], [0.001, 3.926, 0.703], [1.969, 3.96, 2.05], [1.98, 5.905, 3.48], [7.895, 5.974, 4.915], [7.791, 4.046, 6.367], [2.026, 3.952, 7.76], [1.994, 6.013, 9.214], [7.892, 5.908, 10.518], [3.976, 0.015, 0.653], [5.888, 7.911, 2.048], [5.832, 1.996, 3.404], [3.987, 2.004, 4.893], [3.962, 0.029, 6.304], [5.946, 7.906, 7.772], [5.931, 2.003, 9.144], [3.971, 1.948, 10.52], [3.956, 3.949, 0.679], [5.946, 3.96, 2.044], [5.937, 5.924, 3.449], [3.98, 5.908, 4.904], [4.074, 3.925, 6.255], [5.88, 3.959, 7.765], [5.908, 5.906, 9.117], [3.973, 5.972, 10.522], [7.893, 0.03, 11.897], [2.026, 7.913, 13.269], [2.094, 2.015, 14.657], [7.901, 1.95, 16.129], [0.001, 3.926, 11.923], [1.969, 3.96, 13.269], [1.98, 5.905, 14.699], [7.895, 5.974, 16.134], [3.976, 0.015, 11.873], [5.888, 7.911, 13.267], [5.832, 1.996, 14.623], [3.987, 2.004, 16.112], [3.956, 3.949, 11.898], [5.946, 3.96, 13.263], [5.937, 5.924, 14.669], [3.98, 5.908, 16.123], [0.0, 0.0, 17.541], [1.978, 0.0, 18.964], [1.978, 1.978, 20.387], [0.0, 1.978, 21.81], [0.0, 0.0, 23.233], [1.978, 0.0, 24.657], [1.978, 1.978, 26.08], [0.0, 1.978, 27.503], [0.0, 0.0, 28.926], [1.978, 0.0, 30.349], [1.978, 1.978, 31.773], [0.0, 1.978, 33.196], [0.0, 3.957, 17.541], [1.978, 3.957, 18.964], [1.978, 5.935, 20.387], [0.0, 5.935, 21.81], [0.0, 3.957, 23.233], [1.978, 3.957, 24.657], [1.978, 5.935, 26.08], [0.0, 5.935, 27.503], [0.0, 3.957, 28.926], [1.978, 3.957, 30.349], [1.978, 5.935, 31.773], [0.0, 5.935, 33.196], [3.957, 0.0, 17.541], [5.935, 0.0, 18.964], [5.935, 1.978, 20.387], [3.957, 1.978, 21.81], [3.957, 0.0, 23.233], [5.935, 0.0, 24.657], [5.935, 1.978, 26.08], [3.957, 1.978, 27.503], [3.957, 0.0, 28.926], [5.935, 0.0, 30.349], [5.935, 1.978, 31.773], [3.957, 1.978, 33.196], [3.957, 3.957, 17.541], [5.935, 3.957, 18.964], [5.935, 5.935, 20.387], [3.957, 5.935, 21.81], [3.957, 3.957, 23.233], [5.935, 3.957, 24.657], [5.935, 5.935, 26.08], [3.957, 5.935, 27.503], [3.957, 3.957, 28.926], [5.935, 3.957, 30.349], [5.935, 5.935, 31.773], [3.957, 5.935, 33.196]]}, "superlattice_after_relaxing": {"cell_A": [[7.914, 0.0, 0.0], [0.0, 7.914, 0.0], [0.0, 0.0, 33.907]], "symbols": ["Ge", "Ge", "Ge", "Sn", "Si", "Ge", "Si", "Si", "Si", "Si", "Ge", "Ge", "Ge", "Sn", "Si", "Ge", "Si", "Ge", "Ge", "Si", "Ge", "Ge", "Si", "Si", "Ge", "Si", "Ge", "Ge", "Si", "Si", "Si", "Ge", "Ge", "Ge", "Ge", "Sn", "Si", "Si", "Ge", "Ge", "Si", "Ge", "Ge", "Si", "Ge", "Si", "Ge", "Ge", "Ge", "Ge", "Ge", "Ge", "Ge", "Ge", "Ge", "Ge", "Ge", "Ge", "Ge", "Ge", "Ge", "Ge", "Ge", "Ge", "Ge", "Ge", "Ge", "Ge", "Ge", "Ge", "Ge", "Ge", "Ge", "Ge", "Ge", "Ge", "Ge", "Ge", "Ge", "Ge", "Ge", "Ge", "Ge", "Ge", "Ge", "Ge", "Ge", "Ge", "Ge", "Ge", "Ge", "Ge", "Ge", "Ge", "Ge", "Ge"], "positions_A": [[7.936, 0.01, 0.689], [2.042, 7.9, 2.077], [2.107, 2.018, 3.438], [7.899, 1.943, 4.891], [0.001, 7.837, 6.412], [1.969, 7.905, 7.773], [1.973, 1.884, 9.238], [7.888, 1.997, 10.508], [0.008, 3.958, 0.741], [1.978, 3.976, 2.071], [1.985, 5.903, 3.511], [7.892, 5.977, 4.925], [7.787, 4.037, 6.358], [2.025, 3.944, 7.753], [1.992, 6.011, 9.205], [7.886, 5.903, 10.505], [3.945, -0.021, 0.627], [5.884, 7.897, 2.005], [5.828, 1.983, 3.378], [3.996, 2.001, 4.889], [3.964, 0.032, 6.306], [5.948, 7.906, 7.766], [5.931, 2.0, 9.134], [3.975, 1.938, 10.507], [3.959, 3.996, 0.702], [5.948, 3.977, 2.061], [5.938, 5.938, 3.457], [3.988, 5.91, 4.918], [4.079, 3.919, 6.253], [5.881, 3.952, 7.759], [5.909, 5.901, 9.101], [3.978, 5.971, 10.507], [7.875, 0.027, 11.881], [2.015, 7.907, 13.224], [2.083, 2.002, 14.61], [7.917, 1.98, 16.115], [-0.006, 3.919, 11.904], [1.969, 3.951, 13.233], [1.974, 5.902, 14.642], [7.917, 5.921, 16.099], [3.987, 0.01, 11.867], [5.889, 7.907, 13.291], [5.823, 2.016, 14.636], [3.946, 1.996, 16.088], [3.954, 3.941, 11.87], [5.936, 3.95, 13.238], [5.933, 5.888, 14.667], [3.947, 5.912, 16.083], [-0.001, -0.098, 17.604], [2.007, -0.019, 18.965], [1.979, 1.972, 20.381], [-0.002, 1.976, 21.803], [-0.001, 0.001, 23.232], [1.972, 0.008, 24.666], [1.976, 1.981, 26.091], [0.0, 1.984, 27.51], [0.001, 0.01, 28.93], [1.969, 0.01, 30.364], [1.981, 1.998, 31.779], [0.011, 2.024, 33.216], [0.004, 4.044, 17.623], [2.002, 3.974, 18.991], [2.015, 5.941, 20.418], [-0.002, 5.941, 21.797], [-0.0, 3.96, 23.227], [1.974, 3.957, 24.665], [1.979, 5.941, 26.086], [0.0, 5.942, 27.51], [-0.001, 3.96, 28.929], [1.983, 3.959, 30.338], [1.966, 5.928, 31.762], [0.012, 5.902, 33.224], [3.952, 0.022, 17.471], [5.901, -0.019, 18.961], [5.931, 1.974, 20.376], [3.956, 1.977, 21.81], [3.957, 0.015, 23.257], [5.942, 0.008, 24.665], [5.941, 1.981, 26.089], [3.96, 1.978, 27.511], [3.961, 0.006, 28.951], [5.951, 0.01, 30.369], [5.941, 1.993, 31.793], [3.954, 1.976, 33.211], [3.947, 3.93, 17.512], [5.906, 3.974, 18.978], [5.896, 5.939, 20.413], [3.957, 5.939, 21.868], [3.957, 3.945, 23.254], [5.941, 3.957, 24.665], [5.938, 5.941, 26.084], [3.96, 5.947, 27.51], [3.963, 3.963, 28.923], [5.937, 3.96, 30.353], [5.955, 5.934, 31.778], [3.953, 5.954, 33.156]]}, "run_times": ["r²SCAN+rVV10 relaxation of a strained layer in VASP, 2 runs (4 to 32 atoms): 183 to 1,749 s each on 16 vCPUs (AMD EPYC, Intel Xeon).", "r²SCAN and HSE06 levels of a strained layer in VASP, 2 runs (4 to 32 atoms): 183 to 1,448 s each on 16 vCPUs (AMD EPYC, Intel Xeon).", "r²SCAN levels of a strained layer, without and with spin–orbit coupling, in VASP, 2 runs (4 to 32 atoms): 90 to 469 s each on 16 vCPUs (AMD EPYC).", "r²SCAN relaxation of the superlattice in VASP (96 atoms): 1,387 s on 60 vCPUs (Intel Xeon)."]}